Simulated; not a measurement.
{"series": "Selective deposition: each precursor, with no inhibitor, on two surfaces. The first is bare Mo(110), and the second is hydroxylated monoclinic HfO₂(-111), with 2.3 terminal OH and 2.3 bridging OH per nm²", "what_changes": "the precursor", "about": "These values are gathered from the members' own records, and the series may have further members that aren't given here. A pair of members is compared in the methods that have both. The methods disagree on it if two put it in opposite orders, each by more than any stated margin, and it's otherwise too close to tell if one is within that margin. Signs are counted likewise. A percentage is null where the mean size is within the margin. Agreement between methods doesn't show that they're right.", "quantities": [{"quantity": "log₁₀ of the precursor's uptake on the first surface over that on the second, at 250 °C"}, {"quantity": "the precursor's binding energy on the first clean surface less that on the second, in eV, which is negative where the first binds it more strongly", "methods_and_checks": ["Plane-wave PAW DFT, on periodic slabs. Learned potentials quenched any glass and proposed the poses and paths, and r²SCAN+rVV10 refined the lowest, so it gives the structures, bond lengths and charges. The other functionals' energies are single points on those structures, with hybrids only where the slab has a gap. A lower pose or path may exist, and only a few sorts of first reaction were searched. This method's transition states missed our check against measurements: r²SCAN+rVV10 put 18 of 19, mostly of small molecules on silicon and metals, lower against the gas than experiments do, and was off by 0.38 eV on average (76% of their mean size, or 3.7 decades in a rate at 250 °C), and rev-vdW-DF2 by 0.30 eV (59%). A second check judged r²SCAN+rVV10's mean errors by pass marks that we fixed beforehand. Its measurements are mostly of small molecules, and its desorptions mostly of weakly bound ones, near 200 K. The 55 free-energy barriers to desorption from metals were 22% off, mostly too high, which passes, but is no better than guessing one value for all (rev-vdW-DF2 was 30% off, mostly too low, and misses). Without Au and Ag r²SCAN+rVV10's error is 32%, which would miss. The 31 on bare oxides and graphite were 18% off, which passes (rev-vdW-DF2 was 29% off, and misses). The 20 prefactors of desorption were 1.5 decades off, mostly too high, which only just passes, but is no better than guessing one value for all. The 16 free-energy barriers to a first reaction on metals were 26% off, mostly too low, which misses (rev-vdW-DF2 was 26% off, mostly too low, and misses). The 14 free-energy barriers to a layer's decomposition on metals were 51% off, mostly too high, which misses, and is no better than guessing one value for all (rev-vdW-DF2 was 50% off, and misses). The worst was four times too high, in a perfect layer that left its fragments no free site, and 3 more layers gave no value. The 10 chances that a precursor reacts at a collision were 4.2 decades off, too high in 8, which misses, and is no better than guessing one value for all (rev-vdW-DF2 was 4.0 decades off, too high in 8, and misses). About half of those references are our estimates from the dose that saturates a face, whereas the calculation is for its best site. The 12 chances that H₂ or CH₄ reacts at a collision with a metal were 1.6 decades off, too high in 12, which passes (rev-vdW-DF2 was 1.0 decades off, too high in 10, and passes). The 43 full layers' densities were 27% off, which misses. On metals the outcome was right for 42 of 43 molecules that react on heating, and 18 of 27 that leave whole, which misses. Another 5 of its slowest cases hadn't ended. No rate was checked for a precursor of Mo, Ru or Hf, on a native oxide, or for any precursor on a layer. These are calculated steps on ideal slabs, and no forecast of whether or where a film grows, even where the methods agree. A rule that we built on such steps called 22 of 50 published cases of selective deposition rightly (44%), where always saying “no selectivity” gets 25."], "members": [{"member": "MoCl₅ [molybdenum pentachloride]", "note": "Its binding on Mo(110) has these doubts. The search for poses also met a reacted state (MoCl₅ → MoCl₃* + Cl* + Cl*) at about -7.7 eV in r²SCAN+rVV10, below the bound molecule and every product on the surface that is given. No path to it is given, so the molecule may be held more firmly than these values and rates suggest. Its binding on crystalline HfO₂ has these doubts. The face has rearranged under the bound molecule, in that 1 of its Hf–O and 1 of its O–H bonds parted. The binding includes that, and no barrier to it was searched for. D3's coefficients for Mo switch near these structures, by a step of about 0.11 eV for each such atom, so HSE06-D3(BJ)'s values are less sure.", "r²SCAN+rVV10": -3.54, "rev-vdW-DF2": -3.53, "optB88-vdW": -3.22}, {"member": "MoO₂Cl₂ [dichlorodioxomolybdenum]", "note": "Its binding on Mo(110) has these doubts. The bound molecule has a bond far longer than in the gas (Mo–Cl, by 27%), so it's only loosely called whole. The single point of the bound molecule has a force of 0.18 eV/Å, where the run that made its structure had 0.02. That run had no spin, and the single point has moments.", "r²SCAN+rVV10": -2.66, "rev-vdW-DF2": -2.64, "optB88-vdW": -2.45}]}]}